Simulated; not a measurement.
{"formula": "TaON", "space_group": "P2_1/c", "property": "thermal expansion", "method": {"name": "the quasi-harmonic approximation to first order (Grüneisen's relation), by finite displacements in r²SCAN", "program": "Our DFT code for the forces and stresses, with our own scripts for the phonons and their sums", "known_error": "In our test of r²SCAN on 31 insulators without moments, mostly simple and all bonded in three dimensions, the mean coefficient near 300 K was typically 9% from the measured one, and nine in ten were within 20%, while the seven whose axes were compared, all uniaxial, were typically 1 × 10⁻⁶/K off along an axis and 4 at worst, which a crystal that expands more may exceed."}, "notes": ["The phonons are frozen waves at 2 special wavevectors, in supercells of up to 48 atoms, with the crystal pulled and pushed by up to 0.8%.", "The modes and the stiffness are kept as at 0 K, so above 300 K a real crystal's coefficient usually rises further than these do.", "The full quasi-harmonic approximation, which lets the crystal soften as it swells and here, as a simplification, takes each frequency as a straight line in the strain, tends to overshoot in insulators.", "The listed modes are at the volume of 0 K, and their Grüneisen parameters are for pressure from all sides. A single mode's is less sure than a group's, above all at a low frequency.", "Left out are defects, melting and other changes of phase, and any anharmonicity beyond the modes' shift with strain.", "A mean coefficient is over the directions, and at one temperature unless a range is named. The bulk moduli are Reuss's bound. Those at 0 and 300 K are the static lattice's at those temperatures' volumes, so they have only the softening that comes from swelling. The modes are grouped by frequency, and their Grüneisen parameters are weighted by heat capacity. Those, the thermal pressures and any compliances are at the volume of 0 K with zero-point motion, and the mean coefficient is the thermal pressure over three times the modulus there.", "Wavevectors q are in the reciprocal axes of the conventional cell.", "The values leave out spin–orbit coupling.", "The remaining notes are on the crystal's structure and ground state.", "The gap in r²SCAN is typically 20 to 30% too narrow, by our tests."], "caution": "The crystal's structure or ground state is in some doubt; see the notes after the results.", "values": {"mean_linear_expansion_at_300_K_1e-6_per_K": 4.3, "expansion_by_axis_at_300_K_1e-6_per_K": {"a": 4.2, "b": 4.0, "c": 4.5}, "principal_expansions_at_300_K_1e-6_per_K": [3.3, 4.0, 5.8], "mean_linear_expansion_by_temperature_1e-6_per_K": {"100 K": 1.6, "200 K": 3.2, "300 K": 4.3, "400 K": 5.0, "500 K": 5.3, "700 K": 5.7, "1000 K": 5.9, "1300 K": 6.0}, "mean_linear_expansion_from_300_to_1000_K_1e-6_per_K": 5.5, "fully_quasi_harmonic_expansion_at_300_K_1e-6_per_K": 4.4, "mean_gruneisen_parameter_at_300_K": 1.35, "mean_frequency_by_third_of_the_modes_cm-1": {"lowest": 165, "middle": 403, "highest": 679}, "gruneisen_parameter_by_third_of_the_modes": {"lowest": 1.4, "middle": 1.3, "highest": 1.4}, "part_of_mean_expansion_by_third_of_the_modes_1e-6_per_K": {"lowest": 2.0, "middle": 1.4, "highest": 0.9}, "thermal_pressure_at_300_K_MPa_per_K": 3.7, "zero_point_swelling_percent_of_volume": 0.56, "volume_at_300_K_Å3_per_atom": 10.75, "density_at_300_K_g_per_cm3": 10.87, "static_bulk_modulus_GPa": 291, "bulk_modulus_at_0_K_GPa": 284, "bulk_modulus_at_300_K_GPa": 282, "heat_capacity_at_constant_pressure_at_300_K_J_per_K_mol_atoms": 17.8, "specific_heat_at_300_K_J_per_g_K": 0.253, "calculated_wavevectors": [{"at": "q = (0, 1/4, 1/4)", "percent_of_zone": 50.0, "modes_as_cm-1_and_gruneisen_parameter": [[81, 1.5], [84, 0.6], [128, 2.3], [135, 1.5], [147, 1.8], [149, 1.6], [152, 1.6], [184, 1.66], [202, 1.22], [214, 0.69], [229, 1.36], [243, 1.43], [264, 0.8], [288, 0.29], [312, 0.37], [347, 0.51], [385, 1.37], [404, 1.73], [435, 2.16], [447, 1.81], [464, 1.95], [467, 1.73], [489, 1.71], [522, 1.41], [523, 1.32], [525, 1.29], [567, 1.73], [637, 1.26], [658, 1.42], [672, 1.2], [703, 1.49], [722, 1.36], [739, 1.24], [778, 1.21], [816, 1.45], [826, 1.37]]}, {"at": "q = (1/2, 1/4, −1/4)", "percent_of_zone": 50.0, "modes_as_cm-1_and_gruneisen_parameter": [[109, 1.0], [116, 0.8], [122, 1.5], [129, 1.9], [137, 1.5], [141, 1.4], [170, 1.85], [188, 1.75], [203, 1.41], [220, 0.76], [232, 1.14], [243, 1.5], [250, 1.37], [280, 0.07], [315, 0.36], [355, 0.45], [407, 1.68], [419, 1.78], [442, 1.68], [444, 1.29], [458, 1.37], [476, 1.79], [505, 1.74], [507, 2.21], [539, 1.52], [561, 1.58], [583, 1.12], [608, 1.54], [637, 1.56], [646, 1.42], [671, 1.06], [697, 1.11], [742, 1.22], [787, 1.39], [816, 1.31], [835, 1.47]]}]}, "measured": ["Measured: volume 10.76 Å³/atom (diffraction)."], "structure": {"cell": {"a": 4.972, "b": 5.035, "c": 5.186, "beta": 99.64}, "sites": [["Ta", "4e", 0.207, 0.0453, 0.2839], ["O", "4e", 0.4378, 0.1742, 0.653], ["N", "4e", 0.0557, 0.744, 0.5211]], "relaxed_in": "r²SCAN", "starting_structure": "a measured one from the Crystallography Open Database"}, "ground_state": {"method": "r²SCAN", "program": "our DFT code", "energy_above_hull_meV_per_atom": 0, "magnetic_order": "none"}, "notes_on_the_results": {"notes": ["As a check, a set that samples the zone more coarsely (2 special wavevectors, in supercells of up to 24 atoms) gives a mean coefficient of 4.4 × 10⁻⁶/K and a mean Grüneisen parameter of 1.39. In one direction the two sets' coefficients differ by up to 0.3 × 10⁻⁶/K. Both sets were chosen by the learned potentials PET-OMAD and PET-OMat, which give 4.0 and 4.7 × 10⁻⁶/K for the mean coefficient, on structures that the potentials relaxed and DFT didn't.", "In the coarser set of wavevectors, the Grüneisen parameters of the groups of modes differ by up to 0.17, and their mean frequencies by up to 1%.", "No mode at these wavevectors has a negative Grüneisen parameter.", "In so low a symmetry the expansion's principal directions needn't be the cell's axes. That of the lowest coefficient lies at 37° to a, 90° to b and 43° to c, and that of the highest at 53° to a, 90° to b and 47° to c. At the rate that holds at 300 K, β changes by −0.14° for each 1000 K.", "In DFT the crystal has no imaginary mode at the wavevectors that were calculated for these numbers, near the volume that zero-point motion gives it. It is stable throughout the zone in the learned potentials PET-OMAD and PET-OMat, on structures that the potentials relaxed and DFT didn't.", "A separate calculation of its harmonic spectrum, by frozen waves, found no imaginary mode at its own wavevectors.", "The remaining notes are on the crystal's structure and ground state.", "Only estimates put some other structures of this formula higher, so one may still be lower. They rest partly on a stored DFT result in ABINIT's r²SCAN, shifted by a fit to the scale of our DFT code's r²SCAN, and partly on a structure that a learned potential relaxed, and DFT didn't."]}, "run_times": {"this_property": ["The learned potential PET-OMAD, relaxation, and quasi-harmonic phonons in supercells (12-atom unit cell): 2.6 min on 4 vCPUs (AMD EPYC).", "The learned potential PET-MAD, relaxation, and quasi-harmonic phonons in supercells (12-atom unit cell): 3.6 min on 4 vCPUs (AMD EPYC).", "The learned potential PET-OMat, relaxation, and quasi-harmonic phonons in supercells (12-atom unit cell): 2.5 min on 4 vCPUs (AMD EPYC).", "Our DFT code, r²SCAN single point, 50 runs (12 atoms, 168 k-points): 10 to 18 s each on 4 vCPUs (AMD EPYC), summing to 11 min.", "Our DFT code, r²SCAN single point, 432 runs: from 11 s (24 atoms, 90 k-points) to 69 s (48 atoms, 56 k-points) on 16 vCPUs (AMD EPYC), summing to 4.2 h.", "Together these used 69 vCPU-hours."]}}